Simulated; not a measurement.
{"formula": "Sc3IrZn3Ge2", "space_group": "P-62m", "property": "phonon-limited electrical resistivity", "method": {"name": "Harmonic phonons and their coupling to the electrons by linear response in PBEsol, with spin–orbit coupling, and then the Boltzmann equation, whose result our own script scales to the converged plasma energy", "program": "dft", "known_error": "In our tests on 16 heavy metals it gave 0.6 to 1.3 times the measured resistivities, and typically 0.85 times."}, "notes": ["The mesh of phonons stands for a supercell 12 Å wide. The electrons' smearing of 0.4 eV, with which the phonons were calculated, can hide a weak charge-density wave. For the sums over the Fermi surface, the phonons and their coupling were interpolated onto a much denser mesh.", "The resistivity that is given without an axis is the inverse of the conductivity's mean over directions, the mean free path is a mean too, and the plasma energy a root mean square.", "The wire is a square one along the best of three directions at right angles, whose walls scatter every electron diffusely. Wires in other directions may differ: in our two tests on cubic metals, they gave up to 7% more in NiAl, and about twice as much in ReO₃.", "Spin fluctuations are left out, and if they are strong here they would add to the resistivity.", "In our tests on 19 superconductors, which were without spin–orbit coupling, λ in PBEsol missed the value inferred from experiment by a factor of 1.4 on average.", "It's in PBEsol since we don't run r²SCAN's linear response with spin–orbit coupling."], "caution": "Some of these results are doubtful; see the notes after them.", "values": {"resistivity_300K_microohm_cm": 51, "resistivity_by_axis_300K_microohm_cm": {"a": 48, "c": 58}, "resistivity_rise_300K_percent_per_K": 0.36, "resistivity_77K_microohm_cm": 8.4, "resistivity_of_8nm_wire_along_best_of_three_axes_300K_microohm_cm": 73, "current_weighted_mean_free_path_300K_nm": 4.9, "drude_lifetime_300K_fs": 10, "electronic_thermal_conductivity_by_wiedemann_franz_300K_W_per_m_K": 14, "plasma_energy_eV": 3.0, "plasma_energy_by_axis_eV": {"a": 3.1, "c": 2.9}, "root_mean_square_fermi_speed_1e6_m_per_s": 0.34, "states_of_both_spins_at_fermi_level_per_eV_per_atom": 0.52, "electron_phonon_coupling_lambda": 0.4, "transport_electron_phonon_coupling": 0.4, "phonon_energy_below_which_half_of_the_transport_coupling_lies_meV": 16, "phonon_energy_below_which_half_of_the_resistivity_at_77K_lies_meV": 9.9}, "structure": {"cell": {"a": 6.646, "c": 4.047}, "sites": [["Sc", "3f", 0.4088, 0, 0], ["Ir", "1a", 0, 0, 0], ["Zn", "3g", 0.7581, 0, 0.5], ["Ge", "2d", "1/3", "2/3", 0.5]], "relaxed_in": "r²SCAN", "starting_structure": "a guess, made by putting other elements into another crystal's structure, and relaxing or resizing it with learned potentials"}, "ground_state": {"method": "r²SCAN", "program": "dft", "energy_above_hull_meV_per_atom": 0, "magnetic_order": "none"}, "notes_on_the_results": {"notes": ["The values aren't for the structure given, but for the one to which it relaxes again in PBEsol without spin–orbit coupling, where its volume is 2.4% smaller.", "The density of states is averaged over much less than 0.1 eV, and a mean over that range differs from it.", "In μΩ cm, the resistivity is 1207 times the transport coupling, λ_tr, over the square of the plasma energy in eV, times 0.96 for how fully 300 K excites the phonons, and times 1.00 for the rest: the current favours the states that scatter least, and the bands change within kT of the Fermi level. The rise with temperature and the value at 77 K are by Ziman's formula, which at 77 K lay 10 to 80% above the full Boltzmann equation in our tests.", "The mean free path isn't scaled to the converged plasma energy, and its convergence with the mesh for the Fermi surface wasn't checked. With an eighth of the points on the mesh for the Fermi surface, the resistivity comes out within 1%, and the wire's differs by under 1%. The full mesh's density of states is within 3% of the converged one. The phonons' own mesh wasn't refined. At q = (0, 0, 0.5) and q = (0.5, 0, 0.5) in the reciprocal axes of the cell that is given, where a distortion would double the primitive cell, the phonons are merely interpolated, so an instability there could be missed."]}, "run_times": {"this_property": ["PBEsol single point, 2 runs (9 atoms): 11 s (96 k-points) and 33 s (768 k-points) on 4 vCPUs (Intel Xeon).", "PBEsol relaxation (9 atoms, 324 k-points, 6 steps): 23 s on 4 vCPUs (Intel Xeon).", "PBEsol+SOC DFPT electron–phonon coupling with its ground state, Boltzmann resistivity and Eliashberg equations (9 atoms, 324 k-points, 12-point q-mesh, 6,144-point fine k- and q-mesh): 44 min on 60 vCPUs (Intel Xeon).", "Together these used 44 vCPU-hours."]}}